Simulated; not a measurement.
{"formula": "Zn2TeS", "space_group": "Cm", "property": "point defect", "of": {"defect": "interstitial S"}, "method": {"name": "HSE06 supercell at one k-point, with the atoms held where r²SCAN left them after a search in PBEsol, and corrected for its size", "program": "VASP 6.6.1, with our DFT code for the band gap and the permittivities, and pydefect 0.10.1 for the correction"}, "notes": ["Charges from +2 to −2 were calculated, in a supercell of 48 atoms whose images lie 10.7 Å apart. There, at one mean-value k-point, away from Γ, VASP relaxed 17 defect structures with PBEsol, and then, with r²SCAN, the best at each charge that the defect held. A relaxation stops, often at its first step in the second functional, once it is predicted to gain under 4 meV more in the first or 8 meV in the second, and that gain is counted. One that runs out of steps may have up to 50 meV left. The size correction (after Kumagai and Oba) uses a static permittivity of 9.8 to 10.2 by axis.", "Only its likeliest places were calculated, so a lower one may have been missed. Only the nearest neighbours are listed, so longer bonds may be left out.", "The remaining notes are on the crystal's structure and ground state.", "The gap in r²SCAN is typically 20 to 30% too narrow, by our tests."], "values": {"host_band_gap_eV": 2.1, "stable_charges": [0, -2], "further_charges_may_be_stable": true, "transition_levels": [{"charges": "0/-2", "above_valence_band_eV": 1.96, "below_conduction_band_eV": 0.14}]}, "structure": {"cell": {"a": 13.464, "b": 4.078, "c": 7.037, "beta": 100.39}, "sites": [["Zn", "2a", 0, 0, 0], ["Zn", "2a", 0.2278, 0, 0.748], ["Zn", "2a", 0.4718, 0, 0.4433], ["Zn", "2a", 0.7437, 0, 0.2031], ["Te", "2a", 0.4256, 0, 0.7915], ["Te", "2a", 0.6692, 0, 0.5256], ["S", "2a", 0.1784, 0, 0.0482], ["S", "2a", 0.921, 0, 0.275]], "relaxed_in": "r²SCAN", "starting_structure": "a calculated one from the Alexandria database"}, "ground_state": {"method": "r²SCAN", "program": "our DFT code", "energy_above_hull_meV_per_atom": 50, "magnetic_order": "none"}, "notes_on_the_results": {"notes": ["VASP then ran HSE06 on four of the defect's structures and on the perfect cell, with the atoms held. Those are the states that were stable in r²SCAN or might become so, and the hybrid hasn't tested any other charge. The valence-band top is the perfect cell's highest level, moved by r²SCAN's step from its k-point to the true top, and the gap of 2.1 eV is HSE06's by our DFT code. These values leave out spin–orbit coupling, which narrows the ground state's gap by 0.10 eV.", "As the Fermi level rises through the gap, the defect's charge goes from 0 to −2. (0/−2) lies 1.96 eV above the valence-band top and 0.14 eV below the conduction-band bottom. It takes more than one electron at once (negative U), and there the charge −1 lies 0.29 eV higher. No positive state was found to be stable in the gap.", "Counting from the valence-band top, the study from r²SCAN's energies, in the same gap, has (0/−2) at 1.85 eV.", "At a charge of −2, it has 4 Zn at 2.26 to 2.31 Å. At a charge of 0, it has 2 Zn at 2.26 to 2.31 Å and 1 Te at 2.36 Å, and one Te atom has moved 1.0 Å away from it.", "At a charge of +1, r²SCAN's own state would be stable. It is left out, since this method can't put a further hole's energy on the same footing as the trapped first one's, so the defect may well turn positive. That near the conduction-band bottom, and at so high a charge, (0/−2) may not lie in the gap at all, given the error of the correction for the cell's size."], "on_the_method": {"known_error": "This sort of defect wasn't checked systematically, but donors' levels deeper than 0.1 eV were 0.3 eV from measured ones on average, and anion vacancies' 0.5 eV."}}, "run_times": {"this_property": ["Our DFT code, r²SCAN single point (8 atoms, 60 k-points): 5 s on 4 vCPUs (Intel Xeon 6975P-C).", "Our DFT code, HSE06 single point with band energies (8 atoms, 64 k-points, bands at 1 k-point): 79 s on 16 vCPUs (AMD EPYC).", "Our DFT code, r²SCAN single point with band energies (8 atoms, 96 k-points, bands at 4 k-points): 18 s on 4 vCPUs (Intel Xeon Platinum 8488C).", "Our DFT code, r²SCAN DFPT Γ-point phonons, permittivity and Born charges with their ground state (8 atoms, 80 k-points, 640-point k-mesh for the density and further k-points of its own for the field's response): 95 s on 16 vCPUs (AMD EPYC).", "pydefect, finite-size charge corrections, 25 runs: 2 to 3 s each on 4 vCPUs, summing to 61 s.", "Its runs, timed or not, include those on the perfect crystal, and the semilocal search for the defect's structures."]}}